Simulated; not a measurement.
{"formula": "Ti3CrPd12", "space_group": "P4/mmm", "property": "Bader charges", "method": {"name": "r²SCAN, with Bader's analysis of the density", "program": "our DFT code", "known_error": "In our tests on over 100 crystals, our DFT code's and VASP's mean charges of an element differed by 0.01 e in the median, and by about 0.3 e at most, in perchlorates, where our DFT code's match a calculation with all the electrons."}, "notes": ["Sites are numbered by element in the order of the structure's list, and are given only where an element's atoms differ by 0.05 e or more.", "A Bader charge is not an oxidation state: in a salt it's usually smaller, and in an alloy it also counts how the atoms share the space.", "Our own script averages the atoms' charges, and gives any maximum of the density on a bond between two like atoms of a non-metal or metalloid to those atoms.", "Electrons between the atoms, as in an electride, count as an atom's unless the density has a maximum there.", "The remaining notes are on the crystal's structure and ground state.", "A non-collinear magnetic order, of which none was calculated, may be lower.", "r²SCAN can give a metal moments that are too large, or that the real one lacks, and can choose the wrong order."], "caution": "The crystal's structure or ground state is in some doubt; see the notes after the results.", "structure": {"cell": {"a": 3.894, "c": 15.613}, "sites": [["Ti", "1a", 0, 0, 0], ["Ti", "2g", 0, 0, 0.2535], ["Cr", "1b", 0, 0, 0.5], ["Pd", "1c", 0.5, 0.5, 0], ["Pd", "1d", 0.5, 0.5, 0.5], ["Pd", "2h", 0.5, 0.5, 0.2476], ["Pd", "4i", 0, 0.5, 0.1236], ["Pd", "4i", 0, 0.5, 0.3711]], "relaxed_in": "r²SCAN", "starting_structure": "a calculated one from the Alexandria database"}, "values": {"mean_charges_e": {"Ti": 1.59, "Cr": 0.96, "Pd": -0.48}, "charges_of_unlike_sites_e": {"Pd1": -0.51, "Pd2": -0.41, "Pd3": -0.49, "Pd4": -0.51, "Pd5": -0.44}, "mean_basin_volumes_Å3": {"Ti": 9.5, "Cr": 11.2, "Pd": 16.4}}, "ground_state": {"method": "r²SCAN", "program": "our DFT code", "energy_above_hull_meV_per_atom": 0, "magnetic_order": "antiferromagnetic", "kind_of_order_is_decided_in_this_method": false}, "notes_on_the_results": {"notes": ["The remaining notes are on the crystal's structure and ground state.", "The magnetic order is undecided, since the lowest states are too close to rank with confidence."]}, "run_times": {"this_property": ["Our DFT code, r²SCAN single point with Bader charges (32 atoms, 432 k-points, spin-polarised): 3.2 min on 16 vCPUs (AMD EPYC)."]}}